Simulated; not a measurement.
{"step": "Ti(HCl)NCl3* → TiNCl3* + HCl*", "face": "TiN(100)", "about": "Part of a network of reactions for the thermal atomic layer deposition of TiN on itself. The slab was cut from the crystal at rev-vdW-DF2's lattice (a = 4.230 Å), and is 6.4 Å thick, with its lowest 50% of atoms held and N and Ti outermost. In rev-vdW-DF2 it had the lowest surface energy of 6 endings with the film's own formula, of 6 low-index faces that aren't polar, each in its smallest cell. In rev-vdW-DF2's tests of this slab with Cl, CO and an adatom, a finer k-mesh than the energies' moved an energy of adsorption by up to 0.03 eV (1.4%), a wider cell (where the site was the same) by 0.010 eV (0.5%), and more held layers by 0.12 eV (6.2%), where the percentages are of those energies' mean size. Its low work function can bring the program's warning of density in the vacuum, but 7.5 Å more vacuum moved the energies of NH₃, NH₂ and Br by under 0.001 eV (0.1% of their binding). Vibrations are taken on a rigid slab, so by the reduced mass the stretch of a bond to one of its N, other than H's, can be a quarter or more too low.", "method": "Plane-wave PAW DFT in our DFT code. rev-vdW-DF2 made the structures and vibrations, from starts that learned potentials proposed, and r²SCAN+rVV10, optB88-vdW and RPBE are single points on those structures. optB88-vdW is close kin to rev-vdW-DF2, so their agreement shows little, and RPBE has no dispersion, so it binds large fragments too weakly. A star marks what is adsorbed. Each fragment is alone in its cell on a clean face, where a film that grows is crowded and rough. Energies are electronic, with no zero-point energy unless they say so. The slab is Ti48N48, with its lowest 48 atoms held, in a cell of 1.07 nm² by 25 Å, with a dipole correction. Its k-mesh is 2×2 shifted for structures and 3×3 for energies, which are extrapolated from a Gaussian smearing of 0.2 eV. Each energy had a search for lower electronic states. rev-vdW-DF2's also tested for a magnet, and the other methods have spin only where it found one. Wavenumbers are with the slab held still, so by the reduced mass the stretch of a bond to one of its atoms is too low, by up to about half where that atom is much the lighter. Reactants and products are each at their lowest found, and apart, from runs that aren't among those timed here. Atoms count as bonded within 1.22 times the sum of their covalent radii plus 0.1 Å, and hollows of different stacking aren't told apart.", "search": "The learned potential PET-MAD began 18 scans and 40 guesses with the bonds half made, and refined the lowest, which it also tried at 24 other places. Another learned potential climbed from 32 copies of the lowest tops. DFT tried 1 of the lowest paths, and a lower one may exist. Moves between sites and conformers are taken to be faster than the step. One calculator jumped between all these structures, which is the likely cause of any warning on its trajectory's energy.", "known_errors": ["Against 15 barriers of small molecules on Ru, Rh, Ir and NiAl, derived from measurements (three are those of functionals that match molecular beams, one of them RPBE), the mean absolute error was 0.41 eV (46% of the mean size) in rev-vdW-DF2, 0.50 (55%) in r²SCAN+rVV10, 0.35 (39%) in optB88-vdW and 0.16 (18%) in RPBE. On average rev-vdW-DF2 put the 7 from the gas 0.56 eV (77%) too low, the 5 splittings on the surface 0.29 eV (31%) too low and the 3 recombinations 0.28 eV (22%) too high. In rev-vdW-DF2, 29 differences between them of over 0.2 eV (0.87 on average) were 58% off, and 86% had the right sign. So rev-vdW-DF2 missed our pass mark (0.2 eV and 25%, with differences under 50% off and 85% right in sign). RPBE met it. Trends between faces are barely tested. No measured case had a halogen, a precursor or a large ligand, or was on Mo or a silicide.", "In all 26 whole reactions that were checked against tabulated enthalpies (of metal halides, carbonyls and RuO₄), all four methods put the way from the gaseous precursor to the film too far uphill, by a mean 1.6 to 1.9 eV a molecule (47% to 57% of the mean size). Their spread doesn't show this error, and how it's shared among the steps is unknown.", "A random 162 steps were searched again on PET-MAD alone, about three times as hard and from another seed. In rev-vdW-DF2 its top was over 0.1 eV lower (about 14% of a typical barrier) in 24, and that much higher in 11. Only 10 of the lower ones were converged saddles that lead to the products, and those were at most 0.5 eV lower.", "As a test of the program alone, VASP made r²SCAN+rVV10 single points on the same structures for 1099 steps of smaller fragments without spin. Its barriers differed from our DFT code's by a mean 0.004 eV (0.6% of their mean size), and by at most 0.03."], "outcome": "On the lowest proposed path DFT couldn't converge this step's saddle, so the barrier is only an estimate, which may be too high or too low. The top is no stationary point: DFT relaxed it with its reacting coordinates held where PET-MAD's path was highest, and with springs on any other bond within the adsorbate that was about to part. ", "in_rev-vdW-DF2": {"apart": {"Ti(HCl)NCl3*": "Ti to 1 N and 4 Ti; Cl to 1 Ti (×3); N to 1 Ti", "TiNCl3*": "Ti to 1 N and 4 Ti; Cl to 1 Ti (×3); N to 1 Ti"}, "at_the_top": {"bonds_to_the_slab_Å": {"Ti1–N(s)": [2.0], "Ti1–Ti(s)": [2.76, 3.06, 3.07, 3.2], "Cl4–Ti(s)": [2.5], "Cl5–Ti(s)": [2.5], "Cl6–Ti(s)": [2.5], "N7–Ti(s)": [1.83]}, "own_bonds_Å": {"Cl2–H3": 1.3, "Ti1–Cl4": 2.4, "Ti1–Cl5": 2.6, "Ti1–Cl6": 2.4, "Ti1–N7": 1.76}, "bader_charge_e": -1.34, "bader_charges_e": {"Ti1": 1.8, "Cl2": -0.32, "H3": 0.29, "Cl4": -0.65, "Cl5": -0.69, "Cl6": -0.65, "N7": -1.12}, "work_function_eV": {"clean": 3.17, "with_it": 5.17}, "d_band_centre_of_the_bonded_atoms_when_clean_eV": 0.79, "largest_move_of_a_slab_atom_Å": 0.38, "wavenumbers_cm-1": "16i 22 58 85 107 112 149 168 179 191 207 228 239 245 279 302 337 339 632 775 2718", "structure_Å": "Ti1 0.00 0.00 2.10; Cl2 1.55 1.51 5.82; H3 2.07 1.34 4.64; Cl4 -0.27 2.36 2.47; Cl5 2.53 0.49 2.47; Cl6 0.65 -2.28 2.47; N7 -1.73 -0.34 2.03; Ti(s) -1.99 -0.40 0.22; Ti(s) 0.62 -2.12 -0.03; Ti(s) -0.24 2.20 -0.03; Ti(s) 2.35 0.48 -0.03; N(s) 0.18 0.04 0.11"}}, "notes": ["HCl* has no energy, as it relaxed to Cl* + H*."], "doubts": ["Some of these results are doubtful; see the notes after them."], "notes_on_the_results": {"doubts": ["No minimum was found for HCl on this face, so the barrier leaves out the products. With HCl as a gas they lie 0.35 eV above the reactants in rev-vdW-DF2, and 0.15 eV above this top, so freeing it takes at least that much more."]}, "run_times": ["a search for a fragment's poses with the learned potential PET-MAD (103 atoms): 682 s on 16 vCPUs (Intel Xeon).", "a search for a step's saddles with the learned potential PET-MAD (103 atoms): 1,689 s on 16 vCPUs (Intel Xeon).", "rev-vdW-DF2 search for a saddle and its ends in our DFT code, with the learned potential PET-MAD choosing the steps (103 atoms): 3,350 s on 16 vCPUs (Intel Xeon).", "rev-vdW-DF2 relaxation of a slab in our DFT code (96 atoms): 72 s on 16 vCPUs (Intel Xeon).", "rev-vdW-DF2 single point on a slab in our DFT code, with a search for lower electronic states, 3 runs (96 to 103 atoms): 53 to 760 s each on 16 vCPUs (AMD EPYC, Intel Xeon).", "r²SCAN+rVV10 single point on a slab in our DFT code, with a search for lower electronic states, 2 runs (96 to 103 atoms): 141 to 190 s each on 16 vCPUs (AMD EPYC).", "optB88-vdW single point on a slab in our DFT code, with a search for lower electronic states, 2 runs (96 to 103 atoms): 53 to 73 s each on 16 vCPUs (AMD EPYC, Intel Xeon).", "RPBE single point on a slab in our DFT code, with a search for lower electronic states, 2 runs (96 to 103 atoms): 90 to 125 s each on 16 vCPUs (Intel Xeon).", "searches for saddles and their ends with a learned potential, and not DFT (103 atoms): 31 s on one shared H100.", "rev-vdW-DF2 force constants of an adsorbate by finite differences in our DFT code, 2 runs (103 atoms): 282 to 412 s each on 16 vCPUs (AMD EPYC, Intel Xeon)."]}